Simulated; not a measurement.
{"property": "binding energies and charge levels of a defect pair", "host": "monoclinic ZrO₂", "formula": "ZrO2", "space_group": "P2_1/c", "defect": "Hf on a site of Zr next to Ti on a site of Zr", "symbol": "Hf_Zr–Ti_Zr", "method": "The defects' values and the gaps are calculated by DFT, and not measured. The main ones are the hybrid HSE06's, with PBE0's and r²SCAN's beside them where those were obtained. The program is the DFT code (and for some runs version 0.2.0), a plane-wave PAW code, at 420 eV, with one mean-value k-point in each supercell. In every functional the cell is held at r²SCAN's lattice, and the host's sites and the distances between them are r²SCAN's. At each charge r²SCAN relaxed many starts in the small cell (sites, bonds made or broken, spins and random moves), and the best of those in the main cell. HSE06 then relaxed the best few at the charges that might be stable, with further starts where a carrier might settle on one atom. PBE0, whose gap is wider, relaxed HSE06's lowest states again. Charged cells have Kumagai and Oba's correction (Phys. Rev. B 89, 195205), by our own code, with the static permittivity. Band edges are the perfect crystal's in the same functional, a hybrid's from a coarse mesh plus r²SCAN's change to a fine one, and they aren't shifted to the measured gap. As a check of the size, r²SCAN's lowest structures were relaxed again in the large cell. There is no spin–orbit coupling, dispersion term or vibrational energy. Each run's spin is collinear and fixed. Open shells with no net spin were tried only on dangling bonds in a covalent crystal, or where some moments had turned over by themselves. Holes on separate anions were mostly tried only with parallel spins, so their net spin is undecided.", "known_error": "Against 60 measured levels of pairs, most of them in Si and none a deep one in an oxide, this method's HSE06 missed by 0.09 eV on average and by at most 0.42, so close levels or spins may be in the wrong order, and 14 of the 60 came out metastable or at or beyond a band's edge. Against 18 measured binding energies HSE06 missed by 0.21 eV on average and by at most 0.74, nearly always binding too strongly. Other functionals' values weren't checked against measurements. Levels in wide-gap oxides and nitrides are probably less sure, since they move with the share of exact exchange. The large cell moved about 95% of r²SCAN's levels and bindings by 0.09 eV or less, though it tends to move a layered host's further. Searching 61 defects again, with three times the random moves, found a lower state in HSE06 for 5 of them, by 0.2 to 0.5 eV, and at 7 of 183 stable charges.", "definitions": "The two parts are nearest neighbours of their kinds of site, and an interstitial lies beside its partner or on an atom beside it. A binding energy is the separate parts' energy less the pair's, so it's positive where they attract. At a fixed charge the parts share it in the cheapest way that their counted states allow, which may leave a hole (h⁺) or an electron (e⁻) to the crystal. At a given Fermi level each has its own stable charge, and electrons come and go at that level. A neutral defect is the lowest of its neutral state and its charged ones with their carriers given to the crystal, at the band's edge or self-trapped. Each charge has the lowest sites, shape and spin that were found for it, so a level may join states on unlike sites. Levels are thermodynamic. Stable charges, structures and unlabelled values are HSE06's. A level at or just beyond an edge is of a localised state, and may lie inside the real gap, above all where HSE06's is too narrow. Another functional's values are for the same charges, from its own valence band, and may lie outside its own gap. They're left out where no such state was obtained in it, or its lowest isn't counted. A state isn't counted if a carrier has over 30% of its weight spread on the far half of the atoms, so shallow, hydrogen-like levels are missing, and such a donor or acceptor shows as charged across the gap. Nor is one in which the host breaks down at an extreme charge, by joining its anions with more holes than the parts bring or by further atoms leaving their sites, though most that have a milder charge's shape do count, as do most pairs with v_O at +2. Such states weren't searched in full. A state's energy is its cell's less the perfect cell's, with its electrons exchanged at the valence band's top and no reservoir for its atoms. Its nearest atoms are in Å from its middle. An atom's moment is the spin in its share of the cell, which can be a neighbour's dangling bond's. A small v is a vacancy.", "notes_with_values_in_HSE06_unless_they_name_another_method": ["Some of these results are doubtful; see the notes after them."], "band_gap_eV": {"HSE06": 5.21, "PBE0": 5.97, "r2SCAN": 4.16}, "binding_energies": {"at_fixed_charge": [{"reaction": "Hf_Zr(0) + Ti_Zr(+1) → Hf_Zr–Ti_Zr(+1)", "binding_eV": {"HSE06": -0.09, "PBE0": -0.1}}, {"reaction": "Hf_Zr(0) + Ti_Zr(0) → Hf_Zr–Ti_Zr(0)", "binding_eV": {"HSE06": 0.0, "PBE0": 0.0, "r2SCAN": 0.0, "r2SCAN_in_the_large_cell": 0.0}}, {"reaction": "Hf_Zr(0) + Ti_Zr(-1) → Hf_Zr–Ti_Zr(-1)", "binding_eV": {"HSE06": 0.01, "PBE0": 0.01, "r2SCAN": 0.0, "r2SCAN_in_the_large_cell": 0.0}}, {"reaction": "Hf_Zr(0) + Ti_Zr(-2) → Hf_Zr–Ti_Zr(-2)", "binding_eV": {"HSE06": 0.02, "PBE0": 0.02, "r2SCAN": 0.01, "r2SCAN_in_the_large_cell": 0.01}}], "by_fermi_level_in_HSE06": [{"fermi_level": "the host's own trapped hole's", "reaction": "Hf_Zr(0) + Ti_Zr(+2) + e⁻ → Hf_Zr–Ti_Zr(+1)", "binding_eV": {"HSE06": -0.15}}, {"fermi_level": "mid-gap", "reaction": "Hf_Zr(0) + Ti_Zr(0) → Hf_Zr–Ti_Zr(0)", "binding_eV": {"HSE06": 0.0}}, {"fermi_level": "the conduction band's bottom", "reaction": "Hf_Zr(0) + Ti_Zr(-2) → Hf_Zr–Ti_Zr(-2)", "binding_eV": {"HSE06": 0.02}}], "between_neutral_defects_in_HSE06": {"binding_eV": {"HSE06": 0.0}, "with_their_carriers_in_the_crystal": []}, "further_apart_in_r2SCAN": {"charge": 0, "about": "Some pairings beyond nearest neighbours, on the nearest pair's kinds of site, each relaxed once at its spin, with no search. A negative energy means that it's bound more strongly.", "pairings": [{"sites_apart_Å": 4.56, "energy_above_the_nearest_pair_eV": {"r2SCAN": 0.0}}]}}, "stable_charges_in_HSE06": [1, 0, -1, -2], "charge_transition_levels": [{"transition": "(+1/0)", "above_valence_band_eV": {"HSE06": 0.29, "PBE0": 0.68}, "below_conduction_band_in_HSE06_eV": 4.91}, {"transition": "(0/-1)", "above_valence_band_eV": {"HSE06": 3.7, "PBE0": 4.08, "r2SCAN": 3.35, "r2SCAN_in_the_large_cell": 3.35}, "below_conduction_band_in_HSE06_eV": 1.5}, {"transition": "(-1/-2)", "above_valence_band_eV": {"HSE06": 5.1, "PBE0": 5.5, "r2SCAN": 4.24, "r2SCAN_in_the_large_cell": 4.24}, "below_conduction_band_in_HSE06_eV": 0.11}], "parts_alone": {"Hf_Zr": {"stable_charges_in_HSE06": [0], "charge_transition_levels": []}, "Ti_Zr": {"stable_charges_in_HSE06": [2, 1, 0, -1, -2], "charge_transition_levels": [{"transition": "(+2/+1)", "above_valence_band_eV": {"HSE06": 0.23, "PBE0": 0.61}, "below_conduction_band_in_HSE06_eV": 4.98}, {"transition": "(+1/0)", "above_valence_band_eV": {"HSE06": 0.39, "PBE0": 0.78, "r2SCAN": -0.24}, "below_conduction_band_in_HSE06_eV": 4.82}, {"transition": "(0/-1)", "above_valence_band_eV": {"HSE06": 3.71, "PBE0": 4.09, "r2SCAN": 3.35, "r2SCAN_in_the_large_cell": 3.35}, "below_conduction_band_in_HSE06_eV": 1.5}, {"transition": "(-1/-2)", "above_valence_band_eV": {"HSE06": 5.11, "PBE0": 5.51, "r2SCAN": 4.25, "r2SCAN_in_the_large_cell": 4.25}, "below_conduction_band_in_HSE06_eV": 0.1}]}}, "states": [{"method": "HSE06", "charge": 1, "stable_for_fermi_levels_eV": [0.0, 0.29], "net_spin_μB": 1, "structure": "One Hf lies on a 7-fold site of Zr, with 7 O at 2.06 to 2.24 Å. One Ti lies on a 7-fold site of Zr, with 7 O at 1.85 to 2.48 Å. Those two atoms are 3.41 Å apart. Its largest moments, in μB, are 0.81 on O.", "energy_eV": {"HSE06": -9847.142}, "of_which_Kumagai_Oba_correction_eV": 0.059, "nearest_atoms": ["Hf -1.15 -1.24 -0.26", "Ti 1.15 1.24 0.26", "O 2.13 -0.13 -0.50", "O 2.62 2.35 0.52", "O 1.75 0.61 2.05", "O -2.95 -0.27 -0.49", "O -0.19 0.12 -1.51", "O -0.48 0.20 1.12", "O 0.35 2.62 -1.12", "O 0.33 -2.48 -1.19", "O -2.03 -2.08 -2.04", "O -2.52 -2.80 0.52", "O -0.19 -2.38 1.41", "O -0.12 2.85 1.47"], "next_state_found": {"method": "HSE06", "higher_by_eV": {"HSE06": 0.05}, "net_spin_μB": 1, "structure": "One Hf lies on a 7-fold site of Zr, with 7 O at 2.07 to 2.18 Å. One Ti lies on a 7-fold site of Zr, with 7 O at 1.85 to 2.42 Å. Those two atoms are 3.45 Å apart. Its largest moments, in μB, are 0.79 on O."}}, {"method": "HSE06", "charge": 0, "stable_for_fermi_levels_eV": [0.29, 3.7], "net_spin_μB": 0, "structure": "One Hf lies on a 7-fold site of Zr, with 7 O at 2.07 to 2.25 Å. One Ti lies on a 7-fold site of Zr, with 7 O at 1.85 to 2.39 Å. Those two atoms are 3.47 Å apart.", "energy_eV": {"HSE06": -9846.848}, "of_which_Kumagai_Oba_correction_eV": 0, "nearest_atoms": ["Hf -1.17 -1.26 -0.23", "Ti 1.17 1.26 0.23", "O 2.20 -0.08 -0.50", "O 2.68 2.40 0.49", "O 1.80 0.67 2.03", "O -2.89 -0.17 -0.53", "O -2.38 -2.77 0.52", "O -0.44 0.24 1.12", "O 0.41 2.71 -1.13", "O -1.96 -1.97 -2.10", "O 0.38 -2.42 -1.19", "O -0.10 0.22 -1.47", "O -0.07 -2.32 1.42", "O -0.06 2.90 1.46"]}, {"method": "HSE06", "charge": -1, "stable_for_fermi_levels_eV": [3.7, 5.1], "net_spin_μB": 1, "structure": "One Hf lies on a 7-fold site of Zr, with 7 O at 2.07 to 2.26 Å. One Ti lies on a 7-fold site of Zr, with 7 O at 2.03 to 2.34 Å. Those two atoms are 3.43 Å apart. Its largest moments, in μB, are 0.90 on Ti.", "energy_eV": {"HSE06": -9843.144}, "of_which_Kumagai_Oba_correction_eV": 0.077, "nearest_atoms": ["Hf -1.12 -1.28 -0.24", "Ti 1.12 1.28 0.24", "O 2.28 -0.18 -0.56", "O 2.81 2.42 0.49", "O 1.83 0.64 2.05", "O -2.86 -0.20 -0.54", "O -2.34 -2.80 0.50", "O -0.50 0.17 1.19", "O 0.41 -2.44 -1.21", "O -1.92 -1.99 -2.12", "O 0.43 2.77 -1.23", "O -0.07 0.22 -1.47", "O -0.01 -2.36 1.40", "O -0.02 2.87 1.42"]}, {"method": "HSE06", "charge": -2, "stable_for_fermi_levels_eV": [5.1, 5.21], "net_spin_μB": 2, "structure": "One Ti lies on a 7-fold site of Zr, with 7 O at 2.14 to 2.34 Å. One Hf lies on a 7-fold site of Zr, with 7 O at 2.09 to 2.27 Å. Those two atoms are 3.40 Å apart. Its largest moments, in μB, are 1.58 on Ti.", "energy_eV": {"HSE06": -9838.049}, "of_which_Kumagai_Oba_correction_eV": 0.304, "nearest_atoms": ["Ti -1.30 0.22 1.08", "Hf 1.30 -0.22 -1.08", "O 2.52 -1.72 -1.85", "O 3.07 0.86 -0.82", "O -0.19 -1.40 -0.14", "O 2.12 -0.90 0.78", "O -3.09 -0.93 0.79", "O -2.56 1.76 1.87", "O 0.34 1.35 0.04", "O 0.66 1.25 -2.54", "O -2.12 0.92 -0.81", "O -0.65 -1.34 2.58", "O 0.19 -1.27 -2.76", "O -0.14 1.31 2.79"], "next_state_found": {"method": "HSE06", "higher_by_eV": {"HSE06": 0.03}, "net_spin_μB": 2, "structure": "One Ti lies on a 7-fold site of Zr, with 7 O at 2.15 to 2.35 Å. One Hf lies on a 7-fold site of Zr, with 7 O at 1.99 to 2.31 Å. Those two atoms are 3.94 Å apart. Its largest moments, in μB, are 1.57 on Ti."}}], "search": {"charges_tried": [-4, -3, -2, -1, 0, 1, 2, 3], "r2SCAN_relaxations_in_the_small_cell": 472, "r2SCAN_relaxations_in_the_main_cell": 49, "HSE06_relaxations": 22}, "host_crystal": {"lattice": "relaxed in r²SCAN", "primitive_cell_Å": ["5.1540 0.0000 -0.0098", "0.0000 5.2256 0.0000", "-0.8618 0.0000 5.2606"], "atoms_Å": ["Zr 0.9036 0.2201 1.5249", "Zr 3.3885 5.0055 3.7259", "Zr 3.8195 2.8328 1.0956", "Zr 0.4727 2.3927 4.1552", "O -0.1904 3.8812 2.7459", "O 4.4826 1.3444 2.5049", "O 4.0516 1.2684 5.1352", "O 0.2405 3.9572 0.1156", "O 1.6574 0.8734 3.4432", "O 2.6348 4.3522 1.8076", "O 2.2039 3.4861 4.4379", "O 2.0883 1.7394 0.8129"], "static_permittivity_in_r2SCAN_xx_yy_zz": [22.5, 21.0, 16.8], "supercells": {"small": {"atoms": 72, "nearest_image_Å": 9.6}, "main": {"atoms": 144, "nearest_image_Å": 12.5, "matrix": [[-1, -2, -1], [1, -2, 1], [-2, 1, 1]], "k_point": [0.23, -0.23, 0.208]}, "large": {"atoms": 288, "nearest_image_Å": 16}}}, "notes_on_the_results": {"notes_with_values_in_HSE06_unless_they_name_another_method": ["Hf_Zr–Ti_Zr(+2) has a state in which atoms of the host have joined or left their sites to take the further holes, which isn't counted. It would lie under the less positive charges for a Fermi level below 0.82 eV.", "Hf_Zr–Ti_Zr(+3) has a state in which atoms of the host have joined or left their sites to take the further holes, which isn't counted. It would lie under the less positive charges for a Fermi level below 0.63 eV.", "Ti_Zr(+2) has a state in which atoms of the host have joined or left their sites to take the further holes, which isn't counted. It would lie under the less positive charges for a Fermi level below 0.83 eV. The state that is given lies 1.04 eV above it.", "Ti_Zr(+3) has a state in which atoms of the host have joined or left their sites to take the further holes, which isn't counted. It would lie under the less positive charges for a Fermi level below 0.62 eV.", "In HSE06 the host traps a hole by itself, 0.17 eV from the band's edge, so a further one that a defect holds no more than 0.05 eV deeper isn't counted."]}, "run_times": ["search of many r²SCAN relaxations, four at a time, in the small cell, 10 runs (72 atoms): 737 to 2,347 s each on 16 vCPUs (AMD EPYC).", "r²SCAN relaxation, in the main cell, 51 runs: 39 to 317 s each on 8 vCPUs (AMD EPYC, Intel Xeon).", "HSE06 band edges, in the primitive cell (12 atoms): 15 s on 32 vCPUs (AMD EPYC).", "r²SCAN band edges, in the primitive cell, 2 runs (12 atoms): 4 to 33 s each on 32 vCPUs (AMD EPYC).", "HSE06 relaxation, in the main cell, 23 runs: 7 to 23 s each on one H100.", "r²SCAN relaxation, in the large cell, 5 runs: 4 to 11 s each on one H100.", "PBE0 relaxation, in the main cell, 6 runs: 6 to 17 s each on one H100.", "PBE0 band edges, in the primitive cell (12 atoms): 13 s on 32 vCPUs (AMD EPYC)."]}